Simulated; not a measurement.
{"formula": "HfVB4", "space_group": "P6/mmm", "property": "electric field gradients and quadrupole couplings", "method": {"name": "r²SCAN", "program": "dft", "known_error": "In our tests on 74 crystals, 83 quadrupole couplings of various elements lay typically 10% from the measured ones, and within 25% four times in five, though small ones can be far off."}, "notes": ["The gradients are for atoms at rest. Vzz is the tensor's principal value of largest size. A coupling is the size of eQVzz/h, for the isotope's tabulated quadrupole moment Q (Stone, IAEA, INDC(NDS)-0833, 2021).", "Spin–orbit coupling is left out, which can move the gradients at and beside Hf. In our tests it moved some heavy elements' by next to nothing, and Bi's in Bi₂Se₃ by over half."], "caution": "Some of these results are doubtful; see the notes after them.", "structure": {"cell": {"a": 3.065, "c": 6.5}, "sites": [["Hf", "1a", 0, 0, 0], ["V", "1b", 0, 0, 0.5], ["B", "4h", "1/3", "2/3", 0.2692]], "relaxed_in": "r²SCAN", "starting_structure": "a calculated one, made by putting other elements into a structure from the Materials Project or the Crystallography Open Database and relaxing it with the learned potential PET-OMat"}, "values": {"sites": {"Hf": {"Vzz_1e21_V_per_m2": 12.5, "asymmetry": 0.0, "isotope": "177Hf", "quadrupole_coupling_size_MHz": 1022, "highest_NQR_line_MHz": 219}, "V": {"Vzz_1e21_V_per_m2": -0.38, "asymmetry": 0.0, "isotope": "51V", "quadrupole_coupling_size_MHz": 0.482, "highest_NQR_line_MHz": 0.103}, "B": {"Vzz_1e21_V_per_m2": 0.19, "asymmetry": 0.0, "Vzz_axis": "along c", "isotope": "11B", "quadrupole_coupling_size_MHz": 0.189, "highest_NQR_line_MHz": 0.094}}}, "ground_state": {"method": "r²SCAN", "program": "dft", "energy_above_hull_meV_per_atom": 41, "magnetic_order": "none"}, "notes_on_the_results": {"notes": ["By Löwdin's projections, B's p orbital along the axis of Vzz holds 0.91 electrons, and the two across it 0.86 each on average. These counts move charge from anions to cations, so they compare only between sites with like neighbours, and to about 0.03 electron. In our tests an imbalance of under 0.2 electron followed the gradient poorly.", "At Hf and V, a coarser mesh of k-points may change the gradient by up to a quarter, or by 0.04 × 10²¹ V/m² where it is small.", "The remaining notes are on the crystal's structure and ground state.", "Learned potentials relaxed some other structures of this formula and put them higher, and DFT didn't calculate them, so one may still be lower."]}, "run_times": {"this_property": ["r²SCAN single point with electric field gradients, 2 runs (6 atoms): 11 s (9,477 k-points) and 11 s (4,410 k-points) on 4 vCPUs (AMD EPYC).", "r²SCAN single point (6 atoms, 2,048 k-points): 7 s on 4 vCPUs (AMD EPYC).", "Together these used 1.9 vCPU-minutes."]}}